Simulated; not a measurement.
{"formula": "ZrS2", "space_group": "Fd-3m", "property": "phonon spectrum", "method": {"name": "harmonic phonons by finite displacements in r²SCAN", "program": "The DFT code for the forces and phonopy 4.13 for the interpolation, with our own scripts for the force constants and sums", "known_error": "In our tests of r²SCAN on insulators without moments, the highest optical frequency at Γ, without any longitudinal shift, was typically 1.3% from the measured one (91 crystals) and the entropy at 298 K 1.2% (62), with nine in ten within about 6 and 4%, but one soft polar mode was 30% too low."}, "notes": ["The force constants are from frozen waves at 3 distinct wavevectors, on a superlattice that is at least 14 Å across.", "The LO–TO splitting is from Born charges and ε∞ found by perturbation theory with r²SCAN.", "The optical frequencies at Γ are without the shift of the longitudinal modes.", "The sums over the modes are given whether or not the crystal survives to each temperature, and leave out anharmonicity and thermal expansion.", "An instability between the calculated wavevectors could be missed, as could a weak one to a uniform strain.", "The Debye temperature is that of a Debye spectrum with the same mean frequency, and can lie far from the usual one, which rests on the sound waves.", "The dispersion's lines are in the reciprocal axes of the conventional cell, and run from Γ up to the wave that doubles the primitive cell. A point with * is interpolated, which is least sure for the lowest branches, and can make a real mode imaginary. At ζ = 0 the longitudinal modes have their shift for that direction."], "values": {"has_imaginary_modes": false, "highest_frequency_cm-1": 350, "optical_frequencies_at_gamma_cm-1": [59, 59, 59, 110, 110, 118, 118, 118, 181, 181, 181, 193, 193, 193, 231, 231, 231, 236, 252, 252, 264, 264, 269, 269, 269, 322, 324, 324, 324, 324, 324, 324, 330], "highest_longitudinal_frequency_at_gamma_cm-1": 343, "frequencies_at_zone_boundary_cm-1": {"L": [37, 37, 54, 97, 97, 97, 97, 101, 129, 129, 171, 181, 181, 195, 214, 223, 223, 228, 229, 229, 252, 252, 258, 258, 272, 287, 287, 303, 303, 308, 314, 319, 319, 320, 325, 350], "X": [44, 44, 89, 89, 94, 94, 110, 110, 132, 132, 178, 178, 198, 198, 223, 223, 227, 227, 228, 228, 254, 254, 256, 256, 287, 287, 303, 303, 306, 306, 310, 310, 321, 321, 325, 325]}, "dispersion_cm-1": {"(ζ, 0, 0)": {"ζ = 0": [0, 0, 0, 59, 59, 59, 110, 110, 118, 118, 172, 181, 181, 193, 193, 193, 231, 231, 231, 236, 252, 252, 264, 264, 269, 269, 269, 292, 322, 324, 324, 324, 324, 324, 330, 343], "ζ = 1/2*": [41, 41, 69, 70, 74, 74, 102, 114, 129, 129, 177, 179, 179, 204, 207, 207, 222, 230, 232, 232, 251, 254, 255, 263, 275, 275, 282, 300, 310, 310, 315, 317, 328, 328, 332, 339], "ζ = 1": [44, 44, 89, 89, 94, 94, 110, 110, 132, 132, 178, 178, 198, 198, 223, 223, 227, 227, 228, 228, 254, 254, 256, 256, 287, 287, 303, 303, 306, 306, 310, 310, 321, 321, 325, 325]}, "(ζ, ζ, 0)": {"ζ = 0": [0, 0, 0, 59, 59, 59, 110, 110, 118, 118, 172, 181, 181, 193, 193, 193, 231, 231, 231, 236, 252, 252, 264, 264, 269, 269, 269, 292, 322, 324, 324, 324, 324, 324, 330, 343], "ζ = 1/2*": [43, 67, 69, 70, 71, 95, 104, 109, 130, 145, 177, 180, 194, 203, 210, 213, 213, 227, 229, 233, 252, 254, 256, 259, 274, 280, 288, 303, 308, 308, 313, 314, 321, 322, 332, 343], "ζ = 1": [44, 44, 89, 89, 94, 94, 110, 110, 132, 132, 178, 178, 198, 198, 223, 223, 227, 227, 228, 228, 254, 254, 256, 256, 287, 287, 303, 303, 306, 306, 310, 310, 321, 321, 325, 325]}, "(ζ, ζ, ζ)": {"ζ = 0": [0, 0, 0, 59, 59, 59, 110, 110, 118, 118, 172, 181, 181, 193, 193, 193, 231, 231, 231, 236, 252, 252, 264, 264, 269, 269, 269, 292, 322, 324, 324, 324, 324, 324, 330, 343], "ζ = 1/4*": [32, 32, 57, 67, 73, 73, 108, 108, 125, 125, 172, 181, 181, 194, 205, 205, 225, 230, 232, 232, 252, 252, 260, 260, 270, 276, 276, 301, 314, 314, 315, 319, 324, 324, 332, 347], "ζ = 1/2": [37, 37, 54, 97, 97, 97, 97, 101, 129, 129, 171, 181, 181, 195, 214, 223, 223, 228, 229, 229, 252, 252, 258, 258, 272, 287, 287, 303, 303, 308, 314, 319, 319, 320, 325, 350]}}, "density_of_states": {"bin_width_cm-1": 20, "percent_of_modes": [0, 1, 5, 5, 6, 5, 4, 1, 3, 7, 7, 11, 10, 4, 6, 14, 9, 2]}, "mean_frequency_cm-1": 214, "mean_frequency_by_element_cm-1": {"Zr": 152, "S": 245}, "debye_temperature_of_the_mean_frequency_K": 411, "widest_gap_cm-1": 23, "branch_groups": [{"branches": 10, "range_cm-1": [0, 148], "kinetic_energy_percent": {"Zr": 75, "S": 25}}, {"branches": 10, "range_cm-1": [171, 236], "kinetic_energy_percent": {"S": 78, "Zr": 22}}, {"branches": 16, "range_cm-1": [251, 350], "kinetic_energy_percent": {"S": 86, "Zr": 14}}], "zero_point_energy_meV_per_atom": 39.8, "vibrational_free_energy_meV_per_atom": {"50 K": 39, "100 K": 36, "200 K": 21, "298 K": -3, "600 K": -121, "1000 K": -337}, "vibrational_entropy_J_per_K_mol_atoms": {"50 K": 2.7, "100 K": 8.5, "200 K": 20.0, "298 K": 28.6, "600 K": 45.1, "1000 K": 57.6}, "isochoric_heat_capacity_J_per_K_mol_atoms": {"50 K": 5.0, "100 K": 12.4, "200 K": 20.1, "298 K": 22.6, "600 K": 24.3, "1000 K": 24.7}, "isochoric_specific_heat_at_298_K_J_per_g_K": 0.436, "mean_on_site_force_constant_N_per_m": {"Zr": 168, "S": 123}, "rms_displacement_along_one_axis_at_298_K_Å": {"Zr": 0.101, "S": 0.094}, "rms_displacement_along_one_axis_at_0_K_Å": {"Zr": 0.042, "S": 0.051}}, "measured": ["Measured on ZrS2 (P-3m1): heat capacity 68.8 J/(mol K), or 22.9 J/(K·mol of atoms) (298 K).", "Measured on ZrS2 (P-3m1): heat capacity 68.8 J/(mol K) (298 K).", "Measured on ZrS2 (P-3m1): highest zone-centre phonon 335 cm⁻¹ (Raman at room temperature).", "Measured on ZrS2 (P-3m1): standard entropy 26.1 J/(K·mol of atoms) (298 K).", "Measured on ZrS2 (P-3m1): standard entropy 18.7 cal/(mol K) (298 K)."], "structure": {"origin_choice": 2, "cell": {"a": 10.471}, "sites": [["Zr", "16c", 0, 0, 0], ["S", "32e", 0.2455, 0.2455, 0.2455]], "relaxed_in": "r²SCAN", "starting_structure": "a calculated one from the Alexandria database"}, "ground_state": {"method": "r²SCAN", "program": "dft", "energy_above_hull_meV_per_atom": 8, "magnetic_order": "none"}, "notes_on_the_results": {"notes": ["The zone's boundary is listed only where a wave doubles the cell. The softest mode there has 67% of its kinetic energy on Zr and 33% on S, and moves the atoms mostly across the wavevector.", "The remaining notes are on the crystal's structure and ground state.", "The crystal lies 8 meV per atom above another structure of this formula, one from the Materials Project in space group P-3m1.", "At its size, the gap in r²SCAN is typically 20 to 40% too narrow, by our tests, and can be under half the real one."]}, "run_times": {"this_property": ["r²SCAN single point (12 atoms, 6×6×6 k-mesh): 11 s on 4 vCPUs (Intel Xeon).", "r²SCAN single point, 12 runs: from 9 s (12 atoms, 6×6×6 k-mesh) to 55 s (24 atoms, 108 k-points) on 16 vCPUs, summing to 6.2 min.", "r²SCAN DFPT permittivity and Born charges with their ground state (12 atoms, 5×5×5 k-mesh, further k-points of its own for the field's response): 8 s on 16 vCPUs (AMD EPYC).", "phonopy, phonon spectrum and thermal properties from given force constants (12 atoms): 2 s on 4 vCPUs (AMD EPYC).", "phonopy, phonon density of states from given force constants (12 atoms): 1 s on 4 vCPUs (AMD EPYC).", "phonopy, phonon dispersion from given force constants (12 atoms): 2 s on 4 vCPUs (AMD EPYC).", "Together these used 1.7 vCPU-hours."]}}